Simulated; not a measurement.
{"formula": "BiCoPa2O8", "space_group": "I-4", "property": "electric field gradients and quadrupole couplings", "method": {"name": "r²SCAN+U (U = 2.3 eV on Co)", "program": "dft", "known_error": "In our tests on 74 crystals, none a known magnet or with a U, 83 quadrupole couplings lay typically 10% from the measured ones, but small ones can be far off, and in four salts with nearly degenerate d orbitals Fe's Mössbauer splittings were mostly 1.6 to 3 times too large."}, "notes": ["The gradients are for atoms at rest. Vzz is the tensor's principal value of largest size. A coupling is the size of eQVzz/h, for the isotope's tabulated quadrupole moment Q (Stone, IAEA, INDC(NDS)-0833, 2021, and for Bi arXiv:2503.19488). A site's number counts its element's sites in the structure's order. The gradients are calculated with harder PAW data than usual, which can change the gradients at elements other than Bi by about a tenth.", "Spin–orbit coupling is left out, which can move the gradients at and beside Bi and Pa. In our tests it moved some heavy elements' by next to nothing, and Bi's in Bi₂Se₃ by over half.", "The gradients are those of the magnetic state, whose order, uneven filling of the orbitals or slight distortion can give a site a gradient or an asymmetry that the structure's symmetry forbids. Where it makes a site's atoms differ, the largest is given. An NQR line leaves out the hyperfine field of that order, which would split it.", "The remaining notes are on the crystal's structure and ground state.", "Few compounds of Pa have been made, so a missing competing phase is likelier than usual.", "In our tests on oxides, the gap in r²SCAN with a U missed measured ones by 0.5 eV on average, and was about as often too wide as too narrow.", "r²SCAN+U can choose the wrong magnetic order, or give one to a crystal that really has none."], "caution": "Some of these results are doubtful; see the notes after them.", "values": {"sites": {"Bi": {"Vzz_1e21_V_per_m2": 11.2, "asymmetry": 0.0, "Vzz_axis": "along c", "isotope": "209Bi", "quadrupole_coupling_size_MHz": 114, "highest_NQR_line_MHz": 19.0}, "Co": {"Vzz_1e21_V_per_m2": -17.5, "asymmetry": 0.0, "isotope": "59Co", "quadrupole_coupling_size_MHz": 178, "highest_NQR_line_MHz": 38.1}, "Pa1": {"Vzz_1e21_V_per_m2": null}, "Pa2": {"Vzz_1e21_V_per_m2": null}, "O1": {"Vzz_1e21_V_per_m2": 2.36, "asymmetry": 0.62, "isotope": "17O", "quadrupole_coupling_size_MHz": 1.46, "highest_NQR_line_MHz": 0.412}, "O2": {"Vzz_1e21_V_per_m2": 3.17, "asymmetry": 0.78, "isotope": "17O", "quadrupole_coupling_size_MHz": 1.96, "highest_NQR_line_MHz": 0.538}}}, "structure": {"cell": {"a": 5.366, "c": 10.889}, "sites": [["Bi", "2a", 0, 0, 0], ["Co", "2c", 0, 0.5, 0.25], ["Pa", "2b", 0, 0, 0.5], ["Pa", "2d", 0, 0.5, 0.75], ["O", "8g", 0.1893, 0.292, 0.599], ["O", "8g", 0.2037, 0.2702, 0.3416]], "relaxed_in": "r²SCAN+U (U = 2.3 eV on Co)", "starting_structure": "a calculated one from the Alexandria database"}, "ground_state": {"method": "r²SCAN+U", "program": "dft", "energy_above_hull_meV_per_atom": 98, "magnetic_order": "antiferromagnetic"}, "notes_on_the_results": {"notes": ["In 10²¹ V/m², Vzz comes out as +14.3 (asymmetry 0.01) at Pa1 and −38.9 (asymmetry 0.00) at Pa2. That isn't given as a value, since the f shell may be partly filled, and this calculation can't be relied on for which of its orbitals are filled.", "By Löwdin's projections, Bi's p orbital along the axis of Vzz holds 0.48 electrons, and the two across it 0.49 each on average. These counts move charge from anions to cations, so they compare only between sites with like neighbours, and to about 0.03 electron. In our tests an imbalance of under 0.2 electron followed the gradient poorly.", "The remaining notes are on the crystal's structure and ground state.", "The electrons with a U may settle in several states, and this is the lowest that a search found in this cell."]}, "run_times": {"this_property": ["r²SCAN+U single point with electric field gradients (24 atoms, 128 k-points, spin-polarised, 800 eV cutoff): 6.5 min on 16 vCPUs (Intel Xeon).", "r²SCAN+U single point (24 atoms, 128 k-points, spin-polarised): 1.7 min on 16 vCPUs (Intel Xeon).", "Together these used 2.2 vCPU-hours."]}}